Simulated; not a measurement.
{"formula": "Pd8CuIn2", "space_group": "C2/m", "property": "electric field gradients and quadrupole couplings", "method": {"name": "r²SCAN", "program": "our DFT code", "known_error": "In our tests on 74 crystals, 83 quadrupole couplings of various elements lay typically 10% from the measured ones, and within 25% four times in five, though small ones can be far off."}, "notes": ["The gradients are for atoms at rest. Vzz is the tensor's principal value of largest size. A coupling is the size of eQVzz/h, for the isotope's tabulated quadrupole moment Q (Stone, IAEA, INDC(NDS)-0833, 2021). A site's number counts its element's sites in the structure's order.", "Spin–orbit coupling is left out, which can move the gradients at and beside In. In our tests it moved some heavy elements' by next to nothing, and Bi's in Bi₂Se₃ by over half."], "caution": "Some of these results are doubtful; see the notes after them.", "structure": {"cell": {"a": 13.966, "b": 4.094, "c": 6.24, "beta": 106.98}, "sites": [["Pd", "4i", 0.093, 0, 0.4468], ["Pd", "4i", 0.1719, 0, 0.91], ["Pd", "4i", 0.3592, 0, 0.8141], ["Pd", "4i", 0.462, 0, 0.2687], ["Cu", "2a", 0, 0, 0], ["In", "4i", 0.2801, 0, 0.3419]], "relaxed_in": "r²SCAN", "starting_structure": "a calculated one from the Alexandria database"}, "values": {"sites": {"Pd1": {"Vzz_1e21_V_per_m2": 3.56, "asymmetry": 0.3, "isotope": "105Pd", "quadrupole_coupling_size_MHz": 56.9, "highest_NQR_line_MHz": 16.8}, "Pd2": {"Vzz_1e21_V_per_m2": 1.78, "asymmetry": 0.47, "isotope": "105Pd", "quadrupole_coupling_size_MHz": 28.4, "highest_NQR_line_MHz": 8.18}, "Pd3": {"Vzz_1e21_V_per_m2": 4.24, "asymmetry": 0.9, "isotope": "105Pd", "quadrupole_coupling_size_MHz": 67.7, "highest_NQR_line_MHz": 18.2}, "Pd4": {"Vzz_1e21_V_per_m2": 2.45, "asymmetry": 0.04, "isotope": "105Pd", "quadrupole_coupling_size_MHz": 39.1, "highest_NQR_line_MHz": 11.7}, "Cu": {"Vzz_1e21_V_per_m2": -0.13, "asymmetry": 0.7, "Vzz_axis": "towards a neighbouring Pd", "isotope": "63Cu", "quadrupole_coupling_size_MHz": 0.716, "highest_NQR_line_MHz": 0.387}, "In": {"Vzz_1e21_V_per_m2": -4.92, "asymmetry": 0.46, "isotope": "115In", "quadrupole_coupling_size_MHz": 91.9, "highest_NQR_line_MHz": 15.0}}}, "ground_state": {"method": "r²SCAN", "program": "our DFT code", "energy_above_hull_meV_per_atom": 62, "magnetic_order": "none"}, "notes_on_the_results": {"notes": ["At Cu, a coarser mesh of k-points changes the gradient by 22%.", "By Löwdin's projections, Cu's d orbitals hold 9.77 electrons, and dxy + dx²−y² − (dxz + dyz)/2 − dz² is +0.01, with z along the axis of Vzz. These counts move charge from anions to cations, so they compare only between sites with like neighbours, and to about 0.03 electron. A positive imbalance makes Vzz more positive, but uneven p orbitals, which aren't counted, often outweigh it.", "The gradient at Pd1, Pd2, Pd3 and Pd4 is what is left of large parts that cancel. In our repeats of gradients over 0.3 × 10²¹ V/m² that passed our other checks, our DFT code's and VASP's sizes differed by over a quarter at 3 of 36 sites of Pd and 12 of 55 of Pt.", "At Pd1, Pd2, Pd3, Pd4 and In, a coarser mesh of k-points may change the gradient by up to a quarter, or by 0.04 × 10²¹ V/m² where it is small.", "Where the asymmetry is near 1, Vzz's sign and axis say little."]}, "run_times": {"this_property": ["Our DFT code, r²SCAN single point with electric field gradients, 2 runs (11 atoms): 15 s (576 k-points) and 23 s (1,250 k-points) on 16 vCPUs (AMD EPYC).", "Our DFT code, r²SCAN single point (11 atoms, 576 k-points): 21 s on 16 vCPUs (AMD EPYC).", "Together these used 16 vCPU-minutes."]}}